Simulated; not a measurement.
{"formula": "CoAs3", "space_group": "Im-3", "property": "the band gap in LAK, TASK, mTASK or HLE17, semilocal stand-ins for a hybrid", "method": {"name": "a meta-GGA made for gaps, starting from the crystal as relaxed in r²SCAN", "program": "VASP 6.6.1", "settings": {"functional": "TASK"}, "run_in": "TASK", "in_general": "Each meta-GGA is self-consistent on the ground state's structure and magnetic order, without spin–orbit coupling. In our tests against measured gaps, mean errors for s–p semiconductors and wide-gap insulators were: TASK +0.1 and −0.5 eV, mTASK +0.4 and +0.5, LAK −0.2 and −2.4, HLE17 −0.3 and −1.7, and r²SCAN −0.6 and −2.5. All were low for oxides with empty d shells, and TASK averaged −0.7 in oxides and fluorides. VASP gives the levels, and our own scripts find the band edges. Any check in GPAW calls Libxc through a wrapper of our own for LAK and HLE17, and makes some of its PAW files afresh."}, "values": {"band_gap_in_TASK_in_eV": 0.23, "excess_of_the_least_direct_gap_over_the_band_gap_in_TASK_in_eV": 0}, "structure": {"cell": {"a": 8.201}, "sites": [["Co", "8c", 0.25, 0.25, 0.25], ["As", "24g", 0, 0.1507, 0.3418]], "relaxed_in": "r²SCAN", "starting_structure": "a measured one from the Crystallography Open Database"}, "notes_on_the_results": {"notes": ["Band gap in TASK, by VASP, on the structure that r²SCAN gave: 0.23 eV, direct, at Γ.", "Band gap in r²SCAN itself, by our DFT code in the ground state: 0.18 eV, direct, at Γ."]}, "run_times": {"this_calculation": ["VASP, TASK ground state and band-edge search (16 atoms, 4×4×4 k-mesh): 5.4 min on 16 vCPUs (AMD EPYC)."]}}